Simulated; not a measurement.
{"formula": "NaInPu2Cl8", "space_group": "P2/m", "property": "effective masses", "method": {"name": "r²SCAN+rVV10 without spin–orbit coupling or phonons, as the bare bands' conductivity masses, averaged over each edge's carriers at 300 K", "program": "The DFT code and BoltzTraP2 26.3.1"}, "notes": ["A carrier's mass is the harmonic mean over directions.", "The distance to the next band is the least at one k-point, among the states within 0.1 eV of the edge.", "The moments are held in their order, which a real crystal may have lost at 300 K. Another order, even of nearly the same energy, can halve or double a heavy mass.", "Values are capped at 50 mₑ. A heavier mass is only rough, and the interpolation's noise can make it far too light.", "In reality an actinide's 5f bands are much changed by spin–orbit coupling and by correlation, which are left out, so the figures for any edge that is made of them are only a rough guide.", "Coordinates of k are in the reciprocal axes of the conventional cell.", "The remaining notes are on the crystal's structure and ground state.", "A partly filled 5f shell has several states in r²SCAN, and a calculation can end in one that is up to 0.1 eV per atom above the lowest, with another gap and another ranking of the magnetic orders.", "r²SCAN puts the filled 5f levels of plutonium too high and the empty ones too low, so the real gap may be much wider than r²SCAN's, as it was by 1.5 to 2 eV in our tests of three dioxides.", "With spin–orbit coupling a gap in r²SCAN+rVV10 is usually too narrow, so it needn't be nearer the real one than the gap without.", "r²SCAN+rVV10 can choose the wrong magnetic order, or give one to a crystal that really has none."], "caution": "Some of these results are doubtful; see the notes after them.", "values": {"electron_mass_mₑ": "over 50", "electron_masses_by_direction_mₑ": {"along b": 33, "at 13° from [10−1]": "over 50", "at 16° from [101]": "over 50"}, "electron_density_of_states_mass_mₑ": 21, "effective_density_of_conduction_states_at_300_K_per_cm3": 2.3e+21, "conduction_bottom_at": "zone-boundary point k = (0.5, 0, −0.5)", "distance_to_the_next_conduction_band_of_its_spin_eV": 0.17, "hole_mass_mₑ": "over 50", "hole_masses_by_direction_mₑ": {"at 16° from c": "over 50", "at 16° from the normal to the bc plane": "over 50", "along b": "over 50"}, "hole_density_of_states_mass_mₑ": 21, "effective_density_of_valence_states_at_300_K_per_cm3": 2.4e+21, "valence_top_at": "near k = (0.26, 0.5, −0.17)", "distance_to_the_next_valence_band_of_its_spin_eV": 0.01}, "structure": {"cell": {"a": 6.649, "b": 8.628, "c": 6.302, "beta": 93.96}, "sites": [["Na", "1a", 0, 0, 0], ["In", "1b", 0, 0.5, 0], ["Pu", "2l", 0.5, 0.2446, 0.5], ["Cl", "2m", 0.2714, 0, 0.6377], ["Cl", "2n", 0.274, 0.5, 0.6114], ["Cl", "4o", 0.2658, 0.2276, 0.1405]], "relaxed_in": "r²SCAN+rVV10", "starting_structure": "a calculated one from the Alexandria database"}, "ground_state": {"method": "r²SCAN+rVV10", "program": "dft", "energy_above_hull_meV_per_atom": 90, "magnetic_order": "antiferromagnetic"}, "notes_on_the_results": {"notes": ["Electrons, whose edge lies at the zone-boundary point k = (0.5, 0, −0.5): 33.0 mₑ along b, 76 at 13° from [10−1] and 480 at 16° from [101], with a harmonic mean of 66. Their density-of-states mass, with all bands and valleys, is 20.6 mₑ. At the edge's own wavevector, the next band of its spin lies 0.27 eV higher. Among the states within 0.1 eV of the edge, that vertical distance falls to about 0.17 eV.", "Holes, whose edge lies at a point near k = (0.26, 0.5, −0.17): 65 mₑ at 16° from c, 86 at 16° from the normal to the bc plane and 120 along b, with a harmonic mean of 85. Their density-of-states mass, with all bands and valleys, is 20.9 mₑ. At the edge's own wavevector, the next band of its spin lies 0.05 eV lower. Among the states within 0.1 eV of the edge, that vertical distance falls to about 0.01 eV.", "The gap of these bands, 1.07 eV, is well under HSE06's, 2.61, so their edges may be other states than the real ones, or have other shapes.", "The remaining notes are on the crystal's structure and ground state.", "The ground state's moments on plutonium are the spins alone, without the orbital moments that spin–orbit coupling brings. The real moments on plutonium, and their order, may be quite different, or they may vanish."], "on_the_method": {"known_error": "We have no test on magnets or on bands as narrow as its electrons' and holes', whose masses depend strongly on the functional, and whose real carriers often hop as small polarons."}}, "run_times": {"this_property": ["r²SCAN+rVV10 single point with band energies, 6 runs (12 atoms, 108 k-points, spin-polarised): from 40 s (bands at 30 k-points) to 5.2 min (bands at 320 k-points) on 16 vCPUs, summing to 17 min.", "BoltzTraP2, band interpolation and Boltzmann transport (12 atoms, 12 bands, 266 irreducible k-points): 6 s on 4 vCPUs (AMD EPYC).", "Together these used 4.6 vCPU-hours."]}}